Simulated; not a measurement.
{"formula": "NaCoSeS", "space_group": "R3m", "property": "relaxed structure and formation energy", "method": {"name": "r²SCAN", "program": "dft", "known_error": "On compounds other than oxides and halides in our tests, it missed measured formation enthalpies by 0.06 eV per atom and volumes by 1.6% on average. Its competing phases and elements may have used any of our builds. Put on one zero, their energies agreed within 0.13 meV per atom in nine of ten, but about one magnetic run in fifty ended in another state."}, "notes": ["A learned potential took the relaxation's first steps, and DFT finished it. No distortion of lower symmetry was looked for, except any that an order of spins or orbitals brings, so the crystal may be unstable against one.", "The hull is built from a list of measured and predicted phases of these elements, in the same method. Most of those were relaxed by a learned potential and then loosely by DFT, which in a few left the potential's cell as it was.", "In our tests the cohesive energies of 22 transition metals missed by 0.4 eV per atom on average, and a compound carries its elements' errors in proportion.", "Our list of phases has no other structure of this formula, so none was compared."], "values": {"formation_energy_eV_per_atom": -0.737, "energy_above_hull_meV_per_atom": 40, "cohesive_energy_eV_per_atom": 3.56, "band_gap_eV": 0.94, "gap_is_direct": false, "least_direct_gap_eV": 1.2, "density_g_per_cm3": 4.54, "volume_Å3_per_atom": 17.64, "magnetic_order": "none", "dimensions_of_bonding": 3, "is_polar": true, "nearest_neighbours_Å": {"Co–S": 2.32, "Co–Se": 2.39, "Na–S": 2.83}, "neighbours": {"Na": "3 S at 2.83 Å and 3 Se at 3.02 Å [NaS₃Se₃ trigonal prism]", "Co": "3 S at 2.32 Å and 3 Se at 2.39 Å [CoS₃Se₃ octahedron, angles 84 to 98°]", "Se": "3 Co at 2.39 Å and 3 Na at 3.02 Å", "S": "3 Co at 2.32 Å and 3 Na at 2.83 Å"}, "shortest_distances_of_other_pairs_Å": {"Na–Co": 3.12, "Na–Na": 3.51, "Co–Co": 3.51}, "lowest_mixture_of_other_formulas": [{"formula": "Co3S4", "space_group": "Fd-3m", "share_of_atoms": 0.438, "formation_energy_eV_per_atom": -0.541, "structure_is_from": "the Materials Project"}, {"formula": "Na2Se", "space_group": "Fm-3m", "share_of_atoms": 0.328, "formation_energy_eV_per_atom": -1.266, "structure_is_from": "the Materials Project"}, {"formula": "NaCo4Se8", "space_group": "C2/m", "share_of_atoms": 0.203, "formation_energy_eV_per_atom": -0.464, "structure_is_from": "our own calculations"}, {"formula": "Na2Se2", "space_group": "P6_3/mmc", "share_of_atoms": 0.031, "formation_energy_eV_per_atom": -0.997, "structure_is_from": "the Materials Project"}], "energy_above_that_mixture_meV_per_atom": 40}, "structure": {"cell": {"a": 3.508, "c": 19.861}, "sites": [["Na", "3a", 0, 0, 0], ["Co", "3a", 0, 0, 0.1569], ["Se", "3a", 0, 0, 0.5537], ["S", "3a", 0, 0, 0.7662]], "relaxed_in": "r²SCAN", "before_relaxation": {"source": "a calculated one from the Alexandria database", "space_group": "R3m", "cell": {"a": 3.544, "c": 19.854}, "sites": [["Na", "3a", 0, 0, 0], ["Co", "3a", 0, 0, 0.1561], ["Se", "3a", 0, 0, 0.5517], ["S", "3a", 0, 0, 0.7672]]}}, "notes_on_the_results": {"notes": ["Through its 3 Se and 3 S, Na shares a face with 1 Co, edges with 6 Na and 3 Co, and corners with 9 Co. Through its 3 Se and 3 S, Co shares a face with 1 Na, edges with 3 Na and 6 Co, and corners with 9 Na.", "The formation energy is relative to bcc Na, ferromagnetic fcc Co (lower in r²SCAN than its usual form), trigonal Se and orthorhombic S₈.", "No lower state came from starting with parallel or opposed spins.", "The band gap is indirect, from the zone-boundary point k = (0, 0, 1.5) to a point near k = (0, 0.26, 0.99). The least direct gap lies at a point near k = (0, 0.24, 0.89). Here k is in the reciprocal axes of the conventional cell.", "At its size, the gap in r²SCAN is typically 20 to 40% too narrow, by our tests, and can be under half the real one."]}, "run_times": {"relaxation_and_ground_state": ["The learned potential PET-OMat, first guess at the structure, which DFT may not use (4 atoms): 19 s on 4 vCPUs (Intel Xeon).", "r²SCAN single point, 9 runs: from 7 s (4 atoms, 196 k-points, light settings) to 36 s (8 atoms, 200 k-points, spin-polarised, light settings) on 4 vCPUs (Intel Xeon), summing to 2.8 min.", "r²SCAN relaxation (4 atoms, 256 k-points, 6 steps): 14 s on 4 vCPUs (Intel Xeon).", "r²SCAN single point with band energies, 2 runs (4 atoms, 432 k-points): 11 s (bands at 28 k-points) and 22 s (bands at 181 k-points) on 4 vCPUs (Intel Xeon).", "Together these used 15 vCPU-minutes."]}}